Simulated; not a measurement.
{"formula": "Yb3Os2O10", "space_group": "C2/m", "property": "magnetic ground state among collinear orders", "method": {"name": "r²SCAN", "program": "dft", "known_error": "On compounds of Ce, Yb and the actinides in our tests, it told rightly whether a magnet has a net moment or is an antiferromagnet in 29 of 41, and gave moments to 30 of 43 that have no magnetic order. Its competing phases and elements may have used any of our builds. Put on one zero, their energies agreed within 0.13 meV per atom in nine of ten, but about one magnetic run in fifty ended in another state."}, "notes": ["The moments are spins alone, and a site's is that within a sphere whose radius is about 0.4 of its atom's shortest bond. That holds only a third to three quarters of a 4d or 5d ion's spin.", "A label such as Yb1 counts that element's sites, in the structure's order.", "r²SCAN binds trivalent Yb too weakly, by about 0.6 eV for each Yb atom beyond its usual error, and divalent YbCl₂ by 0.4, in our tests against measurement. It also puts Yb's filled 4f levels too high, which narrows the gap of a compound of divalent Yb or closes it.", "r²SCAN can give a metal moments that are too large, or that the real one lacks, and can choose the wrong order."], "caution": "Some of these results are doubtful; see the notes after them.", "values": {"magnetic_order": "antiferromagnetic", "kind_of_order_is_decided_in_this_method": false, "net_moment_μB_per_formula_unit": 0.0, "site_moments_μB": {"Yb1": [0.82, -0.82], "Yb2": [0.76, -0.76], "Os": [0.35, -0.35], "O1": [0.02, -0.02], "O3": [0.03, -0.03], "O4": [0.06, -0.06]}, "list_of_orders": [{"order": "the ground state's order (spins opposed in all of the Os–Os pairs at 2.41 Å, none at 5.16 Å, half of the Yb1–Yb2 pairs at 3.89 Å, none of the Os–Yb2 pairs at 3.30 Å and all at 3.34 Å)", "energy_meV_per_magnetic_atom": -0.5}, {"order": "parallel spins (0.2 μB on only half of the Os)", "energy_meV_per_magnetic_atom": -0.1}, {"order": "parallel spins (0.1 μB on Os)", "energy_meV_per_magnetic_atom": 0}]}, "structure": {"cell": {"a": 7.5, "b": 7.509, "c": 6.785, "beta": 113.96}, "sites": [["Yb", "2a", 0, 0, 0], ["Yb", "4h", 0, 0.2538, 0.5], ["Os", "4i", 0.3679, 0, 0.8211], ["O", "4i", 0.0891, 0, 0.7139], ["O", "4i", 0.3407, 0, 0.0947], ["O", "4i", 0.3361, 0, 0.5245], ["O", "8j", 0.1328, 0.2522, 0.2157]], "relaxed_in": "r²SCAN", "starting_structure": "a guess, made by putting other elements into another crystal's structure, and relaxing or resizing it with learned potentials"}, "ground_state": {"method": "r²SCAN", "program": "dft", "energy_above_hull_meV_per_atom": 47}, "notes_on_the_results": {"notes": ["By their coarse meshes of k-points, the list's energies can be several meV off.", "The magnetic order is undecided, since the lowest states are too close to rank with confidence. One of them has a net moment of 2.0 μB per formula unit, and the values are for another. Spins are parallel out to 3.70 Å, and opposed in all of the Yb2–Yb2 pairs at 3.75 Å and in none at 3.81 Å.", "This is the lowest state found from 30 collinear starts. The list's distances and energies, per Yb, are from rougher runs with fewer k-points, on the structure relaxed from parallel spins. With the two compared states relaxed and with the full k-points, this state lies 2.4 meV per Yb below the state that is the list's zero. The list leaves out further states, from +1.6 up.", "Its bands and formation energy have no values with spin–orbit coupling, since the run with it ended with other moments than the run without, which may or may not be the coupling's doing.", "The sizes of their spin moments in μB with the coupling, and in brackets without it, are: Yb 0.70 (0.78), Os 0.29 (0.35).", "With an open 4f shell on Yb, the crystal may really have a gap: in our tests r²SCAN left none in NaYbS₂, to which HSE06 gave 2.2 eV.", "The ground state leaves out spin–orbit coupling, which is strong on Os, and can change or remove the moments, and with them the order and any gap."]}}